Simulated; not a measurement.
{"material": "amorphous In₄₅Zn₃₆Sn₁₉ oxide", "nominal_atomic_percent": {"In": 18.63, "O": 58.59, "Sn": 7.87, "Zn": 14.91}, "how_its_cells_were_made": "The learned potential PET-MAD-S 1.6 cooled 6 melts of about 101 atoms (starting temperature 2900 to 3700 K) at 64 to 81 K/ps, with its pressure corrected to DFT's, to 45% of their starting temperature, and then to 300 K in a few ps. VASP, in r²SCAN+rVV10 without spin, then relaxed each glass's atoms and volume at 0 K. Springs kept the hot anions from pairing. So fast a quench leaves more disorder than a real glass has, and the composition may really crystallise or unmix.", "cell": "Number 1 of 6. One cell's values scatter about the glass's.", "atoms_in_the_cell": {"In": 18, "O": 58, "Sn": 8, "Zn": 15}, "structure": {"method": "A learned potential's quench, last relaxed in r²SCAN+rVV10 by our DFT code.", "cubic_cell_side_angstrom": 10.863, "positions_angstrom": {"In": [[2.12, 8.2, 9.37], [5.12, 2.94, 9.92], [1.39, 1.81, 6.98], [2.89, 3.56, 1.29], [8.26, 3.95, 10.17], [6.34, 6.4, 5.03], [8.37, 9.74, 4.22], [9.58, 6.88, 9.04], [10.73, 0.08, 9.12], [1.44, 6.0, 6.96], [9.62, 4.11, 6.95], [4.36, 10.84, 8.2], [3.51, 10.52, 0.73], [0.9, 6.35, 1.31], [7.96, 1.42, 7.15], [3.45, 5.35, 3.91], [6.51, 8.93, 1.65], [8.5, 6.3, 1.99]], "O": [[2.25, 3.7, 3.31], [7.1, 5.36, 3.3], [10.44, 8.85, 5.02], [8.7, 0.37, 8.77], [8.87, 4.33, 1.26], [1.16, 1.08, 4.83], [10.29, 0.08, 0.39], [2.19, 0.76, 1.9], [6.21, 4.45, 10.75], [7.92, 9.37, 0.06], [7.98, 3.31, 8.17], [10.39, 6.05, 2.95], [6.61, 10.39, 3.15], [6.12, 9.65, 8.83], [4.88, 9.71, 6.47], [9.85, 6.97, 0.35], [4.98, 4.15, 8.02], [8.63, 8.27, 7.81], [7.69, 10.48, 6.12], [7.63, 1.87, 0.17], [5.66, 10.79, 0.65], [7.69, 5.06, 6.04], [2.8, 9.36, 4.87], [3.13, 3.66, 9.99], [4.48, 2.19, 1.05], [5.83, 1.34, 8.87], [10.84, 8.78, 9.63], [5.19, 4.36, 4.84], [1.11, 3.9, 7.25], [7.64, 8.01, 5.23], [2.27, 8.04, 7.33], [4.65, 7.36, 4.23], [4.35, 1.22, 3.74], [10.26, 6.18, 6.93], [0.37, 9.19, 2.17], [3.1, 5.99, 5.86], [4.06, 5.31, 1.83], [4.3, 8.82, 1.7], [1.04, 10.67, 7.43], [1.07, 4.41, 0.64], [3.03, 10.16, 9.64], [2.02, 6.88, 3.17], [9.32, 3.58, 4.48], [3.59, 1.46, 6.74], [9.52, 0.4, 3.47], [9.96, 2.03, 6.62], [8.58, 8.43, 2.43], [5.61, 7.22, 6.93], [10.1, 4.69, 9.21], [10.62, 2.34, 2.17], [1.83, 5.88, 9.02], [2.14, 7.72, 0.48], [6.6, 2.27, 5.8], [6.55, 6.91, 1.11], [0.88, 1.98, 9.17], [7.71, 5.92, 9.13], [7.06, 2.59, 2.82], [4.39, 6.98, 9.79]], "Sn": [[7.25, 3.66, 4.53], [9.8, 8.98, 0.68], [1.1, 3.95, 9.47], [0.25, 0.4, 2.21], [3.84, 7.93, 6.07], [5.77, 1.19, 2.34], [6.87, 8.91, 7.11], [7.17, 0.16, 10.02]], "Zn": [[3.78, 5.38, 8.95], [6.23, 6.59, 10.05], [2.52, 1.84, 3.7], [4.83, 3.03, 6.36], [8.72, 2.35, 1.7], [9.39, 7.68, 6.12], [5.98, 4.97, 1.72], [3.95, 7.02, 0.83], [10.13, 1.79, 4.69], [10.46, 4.11, 2.86], [6.74, 4.89, 7.73], [4.13, 0.08, 5.2], [3.22, 8.42, 3.21], [1.04, 9.95, 5.67], [0.33, 7.78, 3.66]]}}, "density": {"method": "The volume that VASP's r²SCAN+rVV10 gave after the learned potential's quench.", "known_error": "It was 4% from the measured density (root mean square) in 45 oxide glasses and dense films.", "g_per_cm3": 6.38}, "thermal_conductivity": {"method": "Calculated by the harmonic theory of Allen and Feldman, in r²SCAN+rVV10 without spin, by our plane-wave PAW DFT code. That relaxed the cell's atoms again at its volume, to 0.003 eV/Å, and found its force constants by perturbation theory, at 500 eV and Γ. They were interpolated to 4×4×4 wavevectors, with the long-ranged forces of the Born charges. A mode's diffusivity sums its couplings to the others by the heat flux, and we gave that sum's delta function a Gaussian's standard deviation of 1 meV, which is four spacings of the lower half of the modes. The modes have Bose–Einstein statistics, and the structure is frozen at every temperature. Anharmonicity, the long free paths of sound waves, any electrons' heat and a film's interfaces are left out.", "known_error": "It usually reads low, and it failed its check on films. For about 55 bulk oxide glasses at room temperature, it gave a median 0.8 of the measured value, and 0.65 to 1.1 for eight in ten. About a quarter of those were measured as diffusivities, which we multiplied by our own heat capacities. For 19 oxide and nitride films the median was 0.8 too, but that range was 0.5 to 1.6, and it predicted the changes between one laboratory's films no better than assuming none. In–Zn and In–Ga–Zn oxides read 0.45 to 0.75, and no oxide of Hf or Zr could be checked. Other temperatures are nearly unchecked, and the cold values can be much lower still, as Si₃N₄'s was at 100 K.", "cautions": ["Some of these results are doubtful; see the notes after them."], "at_300_k_w_per_m_k": 0.76, "along_x_y_and_z_at_300_k_w_per_m_k": [0.771, 0.775, 0.735], "by_temperature_w_per_m_k": {"100 K": 0.443, "150 K": 0.571, "200 K": 0.659, "250 K": 0.719, "300 K": 0.76, "400 K": 0.81, "500 K": 0.837, "600 K": 0.852}, "notes_on_the_results": {"cautions": ["In this cell, some interpolated modes away from Γ are imaginary, and are left out.", "In this cell, halving or doubling the Gaussian changes the value at 100 K by 11%."]}}, "dielectric_response": {"method": "Perturbation theory in r²SCAN+rVV10 by our DFT code, on a shifted 2×2×2 mesh, with the ions' part from the harmonic modes at Γ. One soft mode can dominate that part in a cell.", "known_error": "These weren't themselves checked against measurements. In 356 oxide cells both constants were a median 2% above those of a method in VASP, whose static constant erred by about 25% against measured oxides. That one was 1.6 to 1.8 times too high for five of nine films with much La or Zr, and only 0.4 to 0.6 of the four highest measured constants, those of Nb₂O₅, SrTa₂O₆, LaLuO₃ and a bismuth borate.", "electronic_dielectric_constant": 4.38, "static_dielectric_constant": 18.8, "mean_born_charges_e": {"In": 3.25, "O": -2.1, "Sn": 3.95, "Zn": 2.11}}, "run_times": ["r²SCAN+rVV10 relaxation, perturbation theory with a field and Allen–Feldman sums in our DFT code (99 atoms): 743 s on 16 vCPUs (AMD EPYC)."]}